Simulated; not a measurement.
{"formula": "MgO", "space_group": "Fm-3m", "property": "a first look at the mean thermal expansion and, from orthorhombic up, each axis's", "method": {"name": "quasi-harmonic phonons in a learned potential, starting from the crystal as relaxed in r²SCAN", "program": "the learned potential PET-OMat", "settings": {"potential": "PET-OMat"}, "run_in": "PET-OMat", "by_quantity": ["bulk modulus: PET-OMat, Reuss's bound at 300 K, on a structure that the potential relaxed and DFT didn't", "Grüneisen parameter, linear thermal expansion: PET-OMat, quasi-harmonic to first order, on a structure that the potential relaxed and DFT didn't, at 300 K", "heat capacity: PET-OMat, quasi-harmonic to first order, at constant pressure, on a structure that the potential relaxed and DFT didn't, at 300 K", "mean linear thermal expansion: PET-OMat, quasi-harmonic to first order, on a structure that the potential relaxed and DFT didn't"], "in_general": "The potential, not DFT, relaxes the crystal, whose phonons are calculated with it pulled and pushed. Grüneisen's relation gives the expansion, at the volume of 0 K. A potential's phonons can change erratically with strain. Which axis expands most is often wrong. The potential gives the forces and stresses. Our own scripts relax the crystal and take its compliance and force constants by finite differences, phonopy interpolates those, and the scripts sum over the modes.", "caveats": ["This first-order formula was chosen here over the full quasi-harmonic one because it matched measured expansions better, and this crystal may have been among those compared."]}, "notes": ["Thermal expansion, quasi-harmonic to first order, in the learned potential PET-OMat, which learned PBE. The potential itself relaxed the crystal, to 9.64 Å³ per atom, and every value here is for that structure, which DFT didn't relax. The phonons are on a dense mesh, with the crystal pulled and pushed a little. It leaves out electrons, spins, defects, melting and other changes of phase, and any anharmonicity beyond the modes' shift with strain."], "structure": {"cell": {"a": 4.204}, "sites": [["Mg", "4a", 0, 0, 0], ["O", "4b", 0.5, 0.5, 0.5]], "relaxed_in": "r²SCAN", "starting_structure": "a measured one from the Crystallography Open Database"}, "values": {"mean_linear_thermal_expansion_at_300_K_by_a_learned_potential_in_10⁻⁶/K": 12.0, "mean_linear_thermal_expansion_from_300_to_1000_K_by_a_learned_potential_in_10⁻⁶/K": 14.4, "mean_Grüneisen_parameter_at_300_K_by_a_learned_potential": 1.6, "thermal_pressure_coefficient_at_300_K_by_a_learned_potential_in_MPa/K": 5.19, "Reuss_bulk_modulus_at_300_K_by_a_learned_potential_in_GPa": "141.4 (and 150.1 at 0 K without vibrations)", "heat_capacity_at_constant_pressure_at_300_K_by_a_learned_potential_in_J/(K·mol_of_atoms)": 19.4, "thermal_expansion_along_a_at_300_K_by_a_learned_potential_in_10⁻⁶/K": 12.0, "thermal_expansion_along_b_at_300_K_by_a_learned_potential_in_10⁻⁶/K": 12.0, "thermal_expansion_along_c_at_300_K_by_a_learned_potential_in_10⁻⁶/K": 12.0}, "notes_on_the_results": {"notes": ["At 300 K the mean linear coefficient is 12.0 × 10⁻⁶/K. The mean coefficient is 3.0 at 100 K, 9.1 at 200 K, 13.4 at 400 K, 14.1 at 500 K, 14.8 at 700 K, 15.2 at 1000 K and 15.3 at 1300 K, and averages 14.4 from 300 to 1000 K. The modes and the stiffness are kept as at 0 K, so a real crystal's coefficient usually rises further when hot.", "At 300 K the coefficient is the mean Grüneisen parameter, 1.60, times the heat capacity, 3.25 J/(K cm³), over three times the bulk modulus, 144.1 GPa by Reuss's bound, all at the volume that zero-point motion gives at 0 K. The first two multiply to the thermal pressure coefficient, by which the pressure rises at fixed volume: 5.19 MPa/K.", "The lowest third of the modes, at 253 cm⁻¹ on average and with 85% of their kinetic energy on Mg, have a Grüneisen parameter of 1.48, and add 4.3 × 10⁻⁶/K to the mean coefficient. For the middle third (372 cm⁻¹, 60% on O) those are 1.89 and 4.8, and for the highest (494 cm⁻¹, 76% on O) 1.42 and 3.0.", "Zero-point motion changes the static crystal's volume by +1.22%, and warming to 300 K by a further +0.53%. That takes the bulk modulus from the static crystal's 150.1 GPa to 141.4. The heat capacity at 300 K is 19.1 J/(K·mol of atoms) at constant volume, and 19.4 at constant pressure."]}, "run_times": {"this_calculation": ["The learned potential PET-OMat, relaxation (2 atoms): 12 s on 4 vCPUs (AMD EPYC).", "The learned potential PET-OMat, relaxation, and quasi-harmonic phonons in supercells (2-atom unit cell): 32 s on 4 vCPUs (AMD EPYC).", "Together these used 2.9 vCPU-minutes."]}}